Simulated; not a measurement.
{"property": "XPS core-level shifts at a defect", "host": "zinc-blende InP", "formula": "InP", "space_group": "F-43m", "defect": "an interstitial H", "symbol": "H_i(+1)", "charge": 1, "series": ["Core-level shifts of the host's atoms around an interstitial guest in zinc-blende InP"], "method": "Every value is calculated by DFT, and not measured, in the plane-wave PAW program VASP 6.6.1. The cell has 216 sites, on a lattice from r²SCAN in our DFT code, with one mean-value k-point, a cutoff of 320 eV and the PAW files H, In and P_GW. The In that gets a hole has In_d instead, whose d shell is in the valence, both with the hole and without, but not in the relaxation or the table of atoms. The start is the lowest state of this charge in an earlier search of many sites, shapes and spins, in r²SCAN and HSE06. Its relaxation is in the meta-GGA r²SCAN, as a closed shell. That state's bonds, charges and core levels are used to choose at most three atoms, within 5.5 Å of the defect. On that structure, r²SCAN, the screened hybrid HSE06 and the GGA PBEsol give each one's binding energy as the difference of two total energies (ΔSCF), without and with a whole core hole. Its electron leaves the cell, the valence electrons relax, and the atoms and the other core electrons are held. The hole has no spin, and there is no spin–orbit coupling. Such an energy holds a constant of the PAW file, so only its shift is given, from a reference in the same supercell. Our own code aligns each cell with the perfect one by its far atoms' core levels, and takes out the potential of a charged defect's images, as Kumagai and Oba's point charges (Phys. Rev. B 89, 195205) in the crystal's calculated static permittivity. Bader charges are from critic2, with the smooth valence density summed in the whole density's basins, so they can differ from all-electron ones. The warm-ups start from neutral atoms' density, which in a charged cell draws a harmless warning from VASP's mixer (BRMIX).", "definitions": "A positive shift is to a higher binding energy. It's that between two peaks of one sample, with one Fermi level, in the limit of few defects. A defect that moves the Fermi level also moves all the peaks together, which isn't counted. A charged defect's own potential is counted, with no screening by free carriers or by a nearby defect of the other sign. The initial-state part is from the Kohn–Sham core level in the ground state, and the screening part is the rest, which is negative where the electrons screen the hole better than at the reference. The final state is the one that an SCF with a closed shell reached, and there are no satellites, widths or intensities. Few atoms lie beside a dilute defect, so a shift doesn't show that its peak could be seen. A small v is a vacancy.", "lab_check": "This method missed its lab check, whose mark was a mean miss of 25%. On 36 shifts of a host's atom with one or two known bonds changed, r²SCAN's mean miss was 0.63 eV, or 56% of the measured shifts' mean size (59% in HSE06 and 52% in PBEsol). Of the 34 that were measured at 0.3 eV or more, it gave 33 the right sign and 1 almost no shift, but it gave the smaller shift of Si–H in silicon the wrong sign. All are lines of O, C, Si, Ge or As, so no metal's line was checked, and none was measured at a lone defect in a bulk crystal. They are of the same bond at a surface, at an interface or in a film, where its strain, screening and charge differ. Our shift was too large in 13 of the 14 where our defect was charged (mostly O–H), and too small in 15 of the 22 where it was neutral. On 6 shifts between two forms of a guest, mostly in heavily doped or implanted samples, r²SCAN's mean miss was 2.55 eV (89%), with every sign right. Most of that miss is from two shifts in SiO₂ between forms of opposite charge, which it made about 2.5 times too large.", "known_error": "In our tests in r²SCAN, a cell about twice as large moved 35 shifts at 16 charged defects by a mean 0.02 eV (1.5% of their mean size) and at most 0.08, and 12 shifts at 6 neutral ones by a mean 0.04 eV (6%) and at most 0.15, at a deep defect in silicon. A cutoff of 600 eV with harder PAW files for the light elements moved 20 shifts by a mean 0.01 eV (0.7%). Like atoms' core levels in the perfect cells differ by up to 0.04 eV, and mostly by under 0.01, so a shift of under 0.1 eV means little. Searching 61 defects again, with three times the random moves, found a lower state at 7 of their 183 stable charges (4%).", "notes": ["H has no core level.", "With one k-point, atoms that should be alike beside a deep defect in silicon can differ in their places and shifts, and the most shifted of them is the one given. This host's narrow gap probably gives it the same error.", "In our tests on a few gas molecules, the frozen core of this PAW file for P made P 2p shifts about 8% larger than all-electron ΔSCF's in PySCF."], "lines": [{"line": "P 2p", "atom": "P2", "which": "a P that is bonded to H, and is on or near a site of its own, 1.4 Å from the nearest part of the defect", "neighbours_in_r²SCAN": "1 H at 1.42 Å and 3 In at 2.58 Å", "Bader_charge_in_r²SCAN_e": -0.1, "against": "the line of P in the perfect crystal", "shift_eV": {"r²SCAN": 1.01, "HSE06": 1.01, "PBEsol": 0.86}, "agreement_between_methods": "The three methods agree on the sign. They span 0.15 eV, or 16% of their mean size.", "parts_in_r²SCAN_eV": {"initial_state": 0.76, "screening": 0.25}, "alignment_and_images_included_in_r²SCAN_eV": 0.18, "reference_sites_in_r²SCAN": [{"neighbours": "4 In at 2.56 Å", "Bader_charge_e": -0.82}]}, {"line": "In 3d", "atom": "In3", "which": "the In whose bonds the defect changes most, or one of several such, which is on or near a site of its own, 2.1 Å from the nearest part of the defect", "neighbours_in_r²SCAN": "1 H at 2.14 Å and 3 P at 2.50 Å", "Bader_charge_in_r²SCAN_e": 0.8, "against": "the line of In in the perfect crystal", "shift_eV": {"r²SCAN": 0.87, "HSE06": 0.91, "PBEsol": 0.78}, "agreement_between_methods": "The three methods agree on the sign. They span 0.13 eV, or 15% of their mean size.", "parts_in_r²SCAN_eV": {"initial_state": 0.87, "screening": 0.0}, "alignment_and_images_included_in_r²SCAN_eV": 0.18, "reference_sites_in_r²SCAN": [{"neighbours": "4 P at 2.56 Å", "Bader_charge_e": 0.82}]}], "structure_in_r²SCAN": {"shape": "One H lies between the sites, with 1 P at 1.42 Å. Of the host's other atoms, these have drawn apart: P–In from 2.56 to 3.56 Å.", "largest_force_eV_per_Å": 0.02, "triplet_above_the_closed_shell_at_this_structure_and_k_point_eV": 1.7, "nearest_and_most_shifted_atoms": {"columns": "atom, x, y and z (Å from the defect's middle), Bader charge (e), and initial-state shift (eV; In 3d and P 2p) from its own site in the perfect crystal, or for one of the defect's own atoms from its reference. The initial-state shifts of In are rough here, with the d shell frozen, which has moved them by up to 0.6 eV, or more than their size", "rows": ["H1 0.000 0.000 0.000 -0.51 –", "P2 -0.832 -0.814 0.813 -0.10 +0.76", "In3 1.219 1.245 -1.250 +0.80 +0.84", "In4 0.910 -2.160 2.160 +0.82 +0.27", "In5 -2.178 0.932 2.156 +0.82 +0.28", "In6 -2.178 -2.157 -0.933 +0.82 +0.28", "P7 2.394 2.415 0.623 -0.81 +0.43", "P8 2.396 -0.626 -2.418 -0.81 +0.43", "P9 -0.650 2.419 -2.421 -0.81 +0.43", "P10 2.346 -0.589 3.553 -0.82 +0.26", "P11 2.346 -3.554 0.588 -0.82 +0.26", "P12 -0.608 2.367 3.552 -0.82 +0.26", "P13 -0.608 -3.553 -2.368 -0.82 +0.26", "P14 -3.575 2.367 0.586 -0.82 +0.26", "P15 -3.575 -0.587 -2.368 -0.82 +0.26", "In16 3.843 0.860 2.073 +0.83 +0.28", "In17 3.844 -2.075 -0.862 +0.83 +0.28"]}, "primitive_cell_Å": ["2.9534 -2.9534 0.0000", "-2.9534 0.0000 -2.9533", "2.9534 2.9534 0.0000"], "supercell_matrix": [[-3, -6, -3], [-3, 0, 3], [-3, 0, -3]], "nearest_image_Å": 17.7}, "run_times": ["r²SCAN relaxation in VASP, with core levels and a triplet's single point (217 atoms): 1,692 s on 16 vCPUs (AMD EPYC).", "r²SCAN relaxation of the perfect cell in VASP, with core levels (216 atoms): 286 s on 16 vCPUs (Intel Xeon).", "r²SCAN single point in VASP, and its Bader charges in critic2, 2 runs (216 to 217 atoms): 446 to 683 s each on 16 vCPUs (AMD EPYC).", "r²SCAN single points without a core hole and with each, in VASP, from a semilocal warm-up, 4 runs (216 to 217 atoms): 539 to 1,776 s each on 16 vCPUs (AMD EPYC).", "HSE06 single point without a core hole, in VASP, from a semilocal warm-up, 4 runs (216 to 217 atoms): 1,452 to 2,700 s each on 16 vCPUs (AMD EPYC, Intel Xeon).", "HSE06 single point with a core hole, in VASP, from a semilocal warm-up, 4 runs (216 to 217 atoms): 1,848 to 2,767 s each on 16 vCPUs (AMD EPYC).", "PBEsol single points without a core hole and with each, in VASP, from a semilocal warm-up, 4 runs (216 to 217 atoms): 291 to 998 s each on 16 vCPUs (AMD EPYC, Intel Xeon).", "PBEsol single point without a core hole, in VASP, from a semilocal warm-up (216 atoms): 126 s on 16 vCPUs (Intel Xeon)."]}